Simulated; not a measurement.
{"title": "On β-ZrF₄(-111), SiHCl(CH₃)₂ hands one Cl to one Zr atom, and leaves with one of the surface's halogen atoms", "sort": "barrier of a ligand exchange", "process": "A model of a step in thermal atomic layer etching. Materials and reagents are varied systematically, so this pair needn't be a known or workable etch.", "equation": "F* + SiHCl(CH₃)₂ → Cl* + SiHF(CH₃)₂", "notation": "A star marks what is bound to the surface. Each gas is the one written molecule, though some would condense or form dimers, as those of Al and Ga do strongly.", "surface": "β-ZrF₄(-111). The reacting atom is one of the top Zr atoms, chosen for its low coordination. It starts with 6 F as neighbours, of which 1 F is terminal. Only paths that hand the ligand to that atom were searched.", "series": [{"series": "On fluorides and fluorinated surfaces, SiHCl(CH₃)₂ hands one Cl to a metal atom, and leaves with one of the surface's halogen atoms", "what_changes": "the surface", "here": "β-ZrF₄(-111)"}, {"series": "On surfaces of ZrF₄, SiHCl(CH₃)₂ hands one Cl to a metal atom, and leaves with one of the surface's halogen atoms", "what_changes": "the face or the site", "here": "β-ZrF₄(-111)"}, {"series": "On β-ZrF₄(-111), a reagent hands one Cl to one Zr atom, and leaves with one of the surface's halogen atoms", "what_changes": "the reagent", "here": "SiHCl(CH₃)₂"}, {"series": "On β-ZrF₄(-111), a compound of Si hands one Cl to one Zr atom, and leaves with one of the surface's halogen atoms", "what_changes": "the ligands that stay", "here": "SiHCl(CH₃)₂"}], "method": {"slab": "The slab was cut from the crystal, at r²SCAN+rVV10's lattice, as a stoichiometric and nonpolar one whose ending the learned potential PET-MAD chose. Both its sides were relaxed in r²SCAN+rVV10 before its lowest atoms were held. For this record DFT relaxed all but the 40 held atoms of the slab's 135 (Zr₂₇F₁₀₈), in a periodic cell of 12.59 by 15.35 Å at 112° (1.80 nm²) that is 27.5 Å high.", "dft": "Plane-wave PAW DFT, with a cutoff of 570 eV (around which the plane waves fade out), the Γ point alone, Gaussian smearing of 0.02 eV and a dipole correction. Each gas is one molecule in a box, at the same cutoff. Structures were converged on r²SCAN+rVV10's own forces, to 0.03 eV/Å unless a doubt says otherwise, by our optimiser, in which a learned potential only chooses the next point. Each energy is then a single point with a search for lower electronic states, magnetic ones included. The values in HSE06-D3(BJ), rev-vdW-DF2, RPBE and ωB97M-V are such single points on r²SCAN+rVV10's structures, and not those methods' own minima or saddles. RPBE has no dispersion term, so can put a state that dispersion binds, as it does a large adsorbed molecule, far too high.", "search": "Paths were searched with the potential PET-MAD (PET-MAD-S 1.6, learned from r²SCAN without spin), with D3(BJ) added. From 15 choices of reacting atoms it relaxed 314 poses with the bonds half made, tried to climb from 46 of them to saddles, and drove the bonds from 20 other starts, and found 33 paths, repeats included. The choices were of these sorts: Si goes to a terminal F of the same Zr atom; Si goes to a terminal F that isn't bonded to that Zr atom; Si goes to a bridging F of the same Zr atom. 4 of the lowest paths were then tried in DFT. The record gives one that runs downhill from the gas if there is one, and otherwise the lowest, preferring those without side reactions. Each saddle has a negative curvature in DFT, and was followed down on both sides. A lower path, or another reaction altogether, may exist. Any barrier between the gas and the path's start wasn't searched for in DFT. Where a path's products lie above its saddle, it was ranked mostly by their energy in the potential. The potential also searched for deeper bound states, from about 30 starts in which the ligand had already passed. In r²SCAN+rVV10, none had a rise to the products over 0.1 eV above the path's largest.", "zero_point_terms": "They are harmonic, from the vibrations of 18 atoms at and around the reacting bonds, with all the others held.", "warnings": "The optimiser's points go through the program's interface for dynamics, which can warn of a trajectory's energy whenever the search jumps to an unrelated structure. A real change of electronic state at a given structure shows against its single point, and is then listed as a doubt."}, "known_errors": ["This sort missed our check against the temperatures at which chlorosilanes begin to exchange Cl for F on fluoride powders, which tests only an order. Over 14 cases, the path's highest point over the free reagent in r²SCAN+rVV10 put 16 of 22 like pairs (73%) in the measured order, where the mark was 75% and chance gives 50%. No other reagent or sort of surface was tested. Si(CH₃)₄, which doesn't react, lay above SiCl₄ on 5 of the 5 fluorides that have both values, where the mark was 5 of 6. No single step's measured barrier was found.", "A search with twice the effort and another seed led DFT to a highest saddle or a product over 0.1 eV lower in 8 of 28 repeated cases (by up to 1.19 eV), and to another sort of outcome in 3. On bare oxides alone, it found a lower one in 4 of 7. A finer k-mesh changed 14 cases' energies by 0.003 eV on average (0.4% of their mean size), and by at most 0.01.", "Molecules and crystals passed our check of the changes between like cases, against measured or tabulated enthalpies, which include the vibrations that these energies lack. r²SCAN+rVV10's mean errors, with their shares of the enthalpies' mean size, were 0.17 eV (5%) for 19 sublimations of halides, 0.10 eV (9%) for 13 gaseous dimers and adducts, 0.31 eV (33%) for 9 gas reactions that each exchange two to four F for Cl (half of it from InF₃ alone) and 0.33 eV (35%) for 4 reactions that form gaseous acetylacetonates. In the first two groups its values mostly lie above the enthalpies. On r²SCAN+rVV10's structures the four shares were 4, 8, 50 and 52% in HSE06-D3(BJ); 11, 10, 39 and 46% in rev-vdW-DF2; 43, 42, 41 and 53% in RPBE; 4, 5, 35 and 24% in ωB97M-V.", "Energies are electronic ones, extrapolated to no smearing, with no zero-point, thermal or entropy terms and no spin–orbit coupling. They hold for this slab and coverage, and the slab's size wasn't varied for this case."], "doubts": ["Some of these results are doubtful; see the notes after them."], "reacting_bonds": {"site_and_mechanism": "Si goes to a terminal F of the same Zr atom", "bonds_to_form": ["Cl138–Zr17", "Si136–F112"], "bonds_to_break": ["Si136–Cl138"], "bonds_free_to_break_or_stay": ["F112–Zr17"]}, "outcome": "One saddle was found on the path.", "values": [{"quantity": "barrier", "definition": "The energy of the saddle less that of the adsorbed complex. The path itself starts 0.26 eV above the latter, and no barrier between those two was calculated.", "eV": {"r²SCAN+rVV10": 0.95, "HSE06-D3(BJ)": 1.02, "rev-vdW-DF2": 0.94, "RPBE": 0.81, "ωB97M-V": 1.0}, "agreement": "The slab's 4 methods with dispersion span 0.08 eV, or 8% of r²SCAN+rVV10's value.", "zero_point_term_to_add_eV": {"r²SCAN+rVV10": 0.0}}, {"quantity": "saddle's energy from the gas", "definition": "The energy of the saddle less that of the reactants apart. It's negative where the saddle lies below the gas's level.", "eV": {"r²SCAN+rVV10": 0.3, "HSE06-D3(BJ)": 0.35, "rev-vdW-DF2": 0.42, "RPBE": 1.13, "ωB97M-V": 0.32}, "agreement": "The slab's 4 methods with dispersion agree on the sign, and span 0.12 eV, or 40% of r²SCAN+rVV10's value. RPBE, without dispersion, has the same sign as r²SCAN+rVV10.", "zero_point_term_to_add_eV": {"r²SCAN+rVV10": 0.03}}, {"quantity": "reverse barrier", "definition": "The energy of the saddle less that of the path's end.", "eV": {"r²SCAN+rVV10": 0.86, "HSE06-D3(BJ)": 0.86, "rev-vdW-DF2": 0.77, "RPBE": 0.62, "ωB97M-V": 0.87}, "agreement": "The slab's 4 methods with dispersion span 0.10 eV, or 12% of r²SCAN+rVV10's value.", "zero_point_term_to_add_eV": {"r²SCAN+rVV10": -0.01}}, {"quantity": "largest rise", "definition": "Each method's own largest rise from one state to a later one, between the reactants and the products, among the states that it calculated. In r²SCAN+rVV10 it's from the adsorbed complex to the saddle.", "eV": {"r²SCAN+rVV10": 0.95, "HSE06-D3(BJ)": 1.02, "rev-vdW-DF2": 0.94, "RPBE": 1.13, "ωB97M-V": 1.0}, "agreement": "The slab's 4 methods with dispersion span 0.08 eV, or 8% of r²SCAN+rVV10's value.", "zero_point_term_to_add_eV": {"r²SCAN+rVV10": 0.0}}, {"quantity": "adsorption energy", "definition": "The energy of the adsorbed complex less that of the reactants apart. It's negative where the gas binds, before it reacts. Only places near the reacting sites were searched.", "eV": {"r²SCAN+rVV10": -0.65, "HSE06-D3(BJ)": -0.67, "rev-vdW-DF2": -0.51, "RPBE": 0.32, "ωB97M-V": -0.68}, "agreement": "The slab's 4 methods with dispersion agree on the sign, and span 0.17 eV, or 26% of r²SCAN+rVV10's value. RPBE, without dispersion, has the opposite sign to r²SCAN+rVV10.", "zero_point_term_to_add_eV": {"r²SCAN+rVV10": 0.03}}, {"quantity": "reaction energy", "definition": "The energy of the products apart less that of the reactants apart. It's negative where the step releases energy. The surface after was relaxed from this path's end, and may not be in its lowest form.", "eV": {"r²SCAN+rVV10": -0.12, "HSE06-D3(BJ)": -0.11, "rev-vdW-DF2": -0.07, "RPBE": 0.02, "ωB97M-V": -0.09}, "agreement": "The slab's 4 methods with dispersion agree on the sign, and span 0.05 eV, or 42% of r²SCAN+rVV10's value.", "zero_point_term_to_add_eV": {"r²SCAN+rVV10": 0.0}}, {"quantity": "reaction energy before anything leaves", "definition": "The energy of the path's end less that of the reactants apart.", "eV": {"r²SCAN+rVV10": -0.56, "HSE06-D3(BJ)": -0.51, "rev-vdW-DF2": -0.34, "RPBE": 0.52, "ωB97M-V": -0.54}, "agreement": "The slab's 4 methods with dispersion agree on the sign, and span 0.22 eV, or 39% of r²SCAN+rVV10's value. RPBE, without dispersion, has the opposite sign to r²SCAN+rVV10.", "zero_point_term_to_add_eV": {"r²SCAN+rVV10": 0.04}}, {"quantity": "desorption energy of what leaves", "definition": "The energy of the products apart less that of the path's end. It includes the surface's relaxation afterwards, and no barrier to it was searched for.", "eV": {"r²SCAN+rVV10": 0.44, "HSE06-D3(BJ)": 0.4, "rev-vdW-DF2": 0.27, "RPBE": -0.5, "ωB97M-V": 0.46}, "agreement": "The slab's 4 methods with dispersion agree on the sign, and span 0.19 eV, or 43% of r²SCAN+rVV10's value. RPBE, without dispersion, has the opposite sign to r²SCAN+rVV10.", "zero_point_term_to_add_eV": {"r²SCAN+rVV10": -0.04}}], "rate_constants": {"about": "log₁₀ of rates in s⁻¹ over one saddle at one site, by harmonic transition-state theory. Each takes its method's energies, and r²SCAN+rVV10's quantum vibrations of the atoms that the zero-point terms cover, with those under 50 cm⁻¹ raised to that. The spread is that of the methods with dispersion. It isn't the whole error, since tunnelling, other paths, anharmonic motion and the other atoms' entropy are left out. None is given where a barrier is too low for the theory, or from a molecule that the method binds by under 3kT. They haven't been checked against measurements, and aren't rates of growth or etching.", "tables": [{"of": "From the gas over the saddle. It's for a free site and an ideal gas at 1 Torr, and holds while adsorbed molecules mostly desorb again. None is given where they would mostly fill the site.", "rates": [{"celsius": 150, "log10_per_second": {"r²SCAN+rVV10": -4.2, "HSE06-D3(BJ)": -4.8, "rev-vdW-DF2": -5.7, "RPBE": -14.2, "ωB97M-V": -4.5}, "spread_in_decades": 1.5}, {"celsius": 250, "log10_per_second": {"r²SCAN+rVV10": -3.3, "HSE06-D3(BJ)": -3.8, "rev-vdW-DF2": -4.5, "RPBE": -11.4, "ωB97M-V": -3.6}, "spread_in_decades": 1.2}, {"celsius": 350, "log10_per_second": {"r²SCAN+rVV10": -2.7, "HSE06-D3(BJ)": -3.1, "rev-vdW-DF2": -3.7, "RPBE": -9.5, "ωB97M-V": -2.9}, "spread_in_decades": 1.0}]}, {"of": "From the adsorbed complex over the saddle. The molecule can desorb instead, so this doesn't rank gases by how readily they react.", "rates": [{"celsius": 150, "log10_per_second": {"r²SCAN+rVV10": 0.8, "HSE06-D3(BJ)": 0.0, "rev-vdW-DF2": 1.0, "RPBE": null, "ωB97M-V": 0.2}, "spread_in_decades": 1.0}, {"celsius": 250, "log10_per_second": {"r²SCAN+rVV10": 3.0, "HSE06-D3(BJ)": 2.3, "rev-vdW-DF2": 3.1, "RPBE": null, "ωB97M-V": 2.5}, "spread_in_decades": 0.8}, {"celsius": 350, "log10_per_second": {"r²SCAN+rVV10": 4.4, "HSE06-D3(BJ)": 3.9, "rev-vdW-DF2": 4.6, "RPBE": null, "ωB97M-V": 4.0}, "spread_in_decades": 0.7}]}, {"of": "Backwards from the path's end over the saddle. The molecule can desorb instead, so this doesn't rank gases by how readily they react.", "rates": [{"celsius": 150, "log10_per_second": {"r²SCAN+rVV10": 2.1, "HSE06-D3(BJ)": 2.2, "rev-vdW-DF2": 3.3, "RPBE": null, "ωB97M-V": 2.1}, "spread_in_decades": 1.2}, {"celsius": 250, "log10_per_second": {"r²SCAN+rVV10": 4.1, "HSE06-D3(BJ)": 4.1, "rev-vdW-DF2": 5.0, "RPBE": null, "ωB97M-V": 4.0}, "spread_in_decades": 1.0}, {"celsius": 350, "log10_per_second": {"r²SCAN+rVV10": 5.4, "HSE06-D3(BJ)": 5.5, "rev-vdW-DF2": 6.2, "RPBE": null, "ωB97M-V": 5.4}, "spread_in_decades": 0.8}]}]}, "states": {"about": "All of these are r²SCAN+rVV10's, unless a key names another method. An atom's number is its place in the cell, and a bonded neighbour is any atom within about 1.3 times the sum of the covalent radii, which at a saddle can be a mere contact. Energies count from the surface before the step, with any arriving gas far away. An imaginary wavenumber is from DFT's curvature along a direction that the optimiser's model gave, so its size is a lower limit. A slab's gap and edges are those of the whole thin slab at its k-points, surface states and underside included, so they aren't the material's own. Where a molecule has no bound empty level, its LUMO is a state of its box. The dipole is the whole cell's, and is positive where its positive end is on top.", "in_order": [{"state": "the surface before the step", "is": "a minimum", "lengths_Å": {"F112–Zr17": 1.88}, "bonded_neighbours_Å": {"Zr17": "F112 1.88, F49 1.99, F70 2.06, F61 2.09, F73 2.10, F77 2.11", "F112": "Zr17 1.88"}, "bader_charges_e": {"Zr17": 2.89, "F112": -0.66}, "gap_eV": {"r²SCAN+rVV10": 5.53, "HSE06-D3(BJ)": 7.03}, "band_edges_from_the_vacuum_eV": {"r²SCAN+rVV10": {"highest_filled": -10.1, "lowest_empty": -4.57}, "HSE06-D3(BJ)": {"highest_filled": -11.23, "lowest_empty": -4.21}}, "dipole_e_Å": 0.5}, {"state": "the arriving gas", "is": "a molecule of SiC₂H₇Cl", "lengths_Å": {"Si136–Cl138": 2.07}, "bonded_neighbours_Å": {"Si136": "H137 1.48, C139 1.86, C143 1.86, Cl138 2.07", "Cl138": "Si136 2.07"}, "bader_charges_e": {"Si136": 2.92, "Cl138": -0.8}, "homo_lumo_gap_eV": {"r²SCAN+rVV10": 7.35, "HSE06-D3(BJ)": 7.63}}, {"state": "the adsorbed complex", "is": "a minimum off the path, the lowest that was found with the gas whole, which may lie at another site", "energy_eV": -0.65, "lengths_Å": {"Si136–Cl138": 2.13, "Cl138–Zr14": 2.94, "Cl138–F70": 2.93}, "bonded_neighbours_Å": {"Zr14": "F63 1.93, F107 2.06, F117 2.07, F86 2.13, F70 2.16, F100 2.20, F72 2.28, Cl138 2.94", "F70": "Zr17 2.06, Zr14 2.16", "Si136": "H137 1.48, C143 1.84, C139 1.85, Cl138 2.13", "Cl138": "Si136 2.13, Zr14 2.94"}, "bader_charges_e": {"Zr14": 2.9, "F70": -0.75, "Si136": 2.9, "Cl138": -0.76, "sum over the atoms from the gas": 0.09}, "gap_eV": {"r²SCAN+rVV10": 4.0, "HSE06-D3(BJ)": 5.01}, "dipole_e_Å": 1.01, "other_bonds_since_the_reactants": "Zr14–Cl138 formed"}, {"state": "the path's start", "is": "a minimum", "energy_eV": -0.39, "lengths_Å": {"Cl138–Zr17": 2.91, "Si136–F112": 3.07, "Si136–Cl138": 2.13, "F112–Zr17": 1.89}}, {"state": "the saddle", "is": "a saddle", "energy_eV": 0.3, "lengths_Å": {"Cl138–Zr17": 2.56, "Si136–F112": 1.96, "Si136–Cl138": 2.43, "F112–Zr17": 2.06}, "angles_deg": {"Si136–Cl138–Zr17": 91, "F112–Zr17–Cl138": 68, "Cl138–Si136–F112": 72, "Zr17–F112–Si136": 125}, "imaginary_wavenumber_per_cm": 177, "bonded_neighbours_Å": {"Zr17": "F49 1.99, F112 2.06, F77 2.09, F73 2.09, F70 2.10, F61 2.14, Cl138 2.56", "F112": "Si136 1.96, Zr17 2.06", "Si136": "H137 1.48, C143 1.85, C139 1.87, F112 1.96, Cl138 2.43", "Cl138": "Si136 2.43, Zr17 2.56"}, "bader_charges_e": {"Zr17": 2.86, "F112": -0.8, "Si136": 2.91, "Cl138": -0.67}, "gap_eV": {"r²SCAN+rVV10": 3.61, "HSE06-D3(BJ)": 4.61}, "dipole_e_Å": 1.07}, {"state": "the path's end", "is": "a minimum", "energy_eV": -0.56, "lengths_Å": {"Cl138–Zr17": 2.37, "Si136–F112": 1.67, "Si136–Cl138": 4.15, "F112–Zr17": 2.3}, "bonded_neighbours_Å": {"Zr17": "F49 2.04, F70 2.09, F73 2.12, F77 2.12, F61 2.13, F112 2.30, Cl138 2.37", "F112": "Si136 1.67, Zr17 2.30", "Si136": "H137 1.48, F112 1.67, C139 1.84, C143 1.84", "Cl138": "Zr17 2.37"}, "bader_charges_e": {"Zr17": 2.82, "F112": -0.87, "Si136": 3.01, "Cl138": -0.59}, "gap_eV": {"r²SCAN+rVV10": 4.08, "HSE06-D3(BJ)": 5.13}, "dipole_e_Å": 1.1}, {"state": "the surface after the step", "is": "a minimum", "lengths_Å": {"Cl138–Zr17": 2.33}, "bonded_neighbours_Å": {"Zr17": "F49 1.99, F70 2.06, F61 2.09, F73 2.09, F77 2.11, Cl138 2.33", "Cl138": "Zr17 2.33"}, "bader_charges_e": {"Zr17": 2.8, "Cl138": -0.58}, "gap_eV": {"r²SCAN+rVV10": 4.59, "HSE06-D3(BJ)": 5.64}, "band_edges_from_the_vacuum_eV": {"r²SCAN+rVV10": {"highest_filled": -9.15, "lowest_empty": -4.56}, "HSE06-D3(BJ)": {"highest_filled": -9.83, "lowest_empty": -4.19}}, "dipole_e_Å": 0.51}, {"state": "the leaving gas", "is": "a molecule of SiC₂H₇F", "lengths_Å": {"Si136–F112": 1.61}, "bonded_neighbours_Å": {"F112": "Si136 1.61", "Si136": "H137 1.49, F112 1.61, C139 1.85, C143 1.85"}, "bader_charges_e": {"F112": -0.88, "Si136": 3.03}, "homo_lumo_gap_eV": {"r²SCAN+rVV10": 7.66, "HSE06-D3(BJ)": 8.0}}]}, "structures": {"about": "Positions in Å of the reacting groups and the atoms that hold them, with the vacuum along +z. The minima and saddles are r²SCAN+rVV10's. The slab is periodic in its plane, so two bonded atoms may be printed a cell apart.", "the path's start": "Zr17 1.11 2.67 14.82; F49 -0.62 1.63 14.69; F61 -0.14 4.34 14.36; F70 2.54 1.19 14.47; F73 2.74 3.96 14.37; F77 0.88 2.73 12.73; F112 1.11 3.57 16.48; Si136 0.40 1.58 18.70; H137 1.41 2.60 19.07; Cl138 1.15 0.66 16.94; C139 0.34 0.20 19.94; H140 -0.32 -0.60 19.61; H141 1.34 -0.22 20.10; H142 -0.02 0.58 20.90; C143 -1.26 2.29 18.33; H144 -1.66 2.76 19.23; H145 -1.22 3.06 17.55; H146 -1.96 1.52 18.01", "the saddle": "Zr17 1.12 2.69 14.82; F49 -0.56 1.63 14.74; F61 -0.12 4.34 14.29; F70 2.47 1.16 14.34; F73 2.74 3.98 14.45; F77 0.90 2.69 12.74; F112 0.82 3.88 16.47; Si136 0.60 3.24 18.31; H137 0.96 4.66 18.58; Cl138 1.62 1.46 17.01; C139 1.31 2.39 19.82; H140 1.04 1.33 19.88; H141 2.39 2.47 19.85; H142 0.92 2.91 20.69; C143 -1.21 2.91 18.12; H144 -1.70 3.18 19.06; H145 -1.66 3.49 17.32; H146 -1.40 1.85 17.94", "the path's end": "Zr17 1.11 2.69 14.86; F49 -0.62 1.63 14.64; F61 -0.19 4.31 14.39; F70 2.46 1.18 14.36; F73 2.76 3.94 14.41; F77 0.87 2.68 12.76; F112 1.22 4.40 16.39; Si136 0.41 5.70 17.06; H137 0.35 6.69 15.95; Cl138 1.25 1.64 16.98; C139 1.45 6.26 18.46; H140 1.57 5.46 19.20; H141 2.44 6.55 18.11; H142 0.99 7.11 18.96; C143 -1.26 5.06 17.53; H144 -1.90 5.87 17.87; H145 -1.77 4.57 16.69; H146 -1.17 4.33 18.34"}, "notes_on_the_results": {"doubts": ["In the adsorbed complex, from which the barrier counts, the gas is bonded to Zr14 and not to the reacting site. It binds there by 0.65 eV in r²SCAN+rVV10, so much of that value may be its release, and not the reaction's own barrier."]}, "run_times": ["search for a molecule's low forms with the learned potential OrbMol-v2, 2 runs (11 atoms): 16 s each on 8 vCPUs (AMD EPYC).", "search for the step's paths with the learned potential PET-MAD and D3(BJ) (146 atoms): 8,135 s on 16 vCPUs (AMD EPYC).", "r²SCAN+rVV10 relaxation, with the learned potential PET-MAD choosing the steps, 12 runs (135 to 146 atoms): 48 to 202 s each on 16 vCPUs (AMD EPYC, Intel Xeon).", "r²SCAN+rVV10 single point, with a search for lower electronic states, 15 runs (135 to 146 atoms): 111 to 550 s each on 16 vCPUs (AMD EPYC, Intel Xeon).", "r²SCAN+rVV10 relaxation of a molecule in the DFT code, with the learned potential PET-MAD choosing the steps, 3 runs (11 atoms): 23 to 71 s each on 8 vCPUs (AMD EPYC, Intel Xeon).", "r²SCAN+rVV10 single point of a molecule in the DFT code, with a search for lower electronic states, 5 runs (11 atoms): 29 to 96 s each on 8 vCPUs (AMD EPYC, Intel Xeon).", "r²SCAN+rVV10 search for saddles and their ends in the DFT code, with the learned potential PET-MAD choosing the steps (146 atoms): 2,307 s on 16 vCPUs (AMD EPYC).", "rev-vdW-DF2 single point of a molecule in the DFT code, with a search for lower electronic states, 4 runs (11 atoms): 20 to 28 s each on 8 vCPUs (AMD EPYC).", "RPBE single point of a molecule in the DFT code, with a search for lower electronic states, 4 runs (11 atoms): 12 to 15 s each on 8 vCPUs (AMD EPYC).", "HSE06-D3(BJ) single point of a molecule in the DFT code, with a search for lower electronic states, 4 runs (11 atoms): 26 to 35 s each on 8 vCPUs (AMD EPYC).", "ωB97M-V single point of a molecule in the DFT code, with a search for lower electronic states, 2 runs (11 atoms): 77 to 90 s each on 8 vCPUs (AMD EPYC).", "rev-vdW-DF2 single point, with a search for lower electronic states, 3 runs (135 atoms): 48 to 82 s each on 16 vCPUs (AMD EPYC, Intel Xeon).", "RPBE single point, with a search for lower electronic states, 3 runs (135 atoms): 36 to 67 s each on 16 vCPUs (AMD EPYC).", "HSE06-D3(BJ) single point, with a search for lower electronic states, 2 runs (135 atoms): 727 to 883 s each on 16 vCPUs (Intel Xeon).", "ωB97M-V single point, with a search for lower electronic states, 2 runs (135 atoms): 2,100 to 4,753 s each on 16 vCPUs (AMD EPYC, Intel Xeon).", "rev-vdW-DF2 single points on 4 structures in the DFT code, with a search for lower electronic states (146 atoms): 399 s on 16 vCPUs (Intel Xeon).", "RPBE single points on 4 structures in the DFT code, with a search for lower electronic states (146 atoms): 225 s on 16 vCPUs (AMD EPYC).", "HSE06-D3(BJ) single points on 4 structures in the DFT code, with a search for lower electronic states (146 atoms): 88 s on one H100.", "ωB97M-V single points on 4 structures in the DFT code, with a search for lower electronic states (146 atoms): 247 s on one H100.", "r²SCAN+rVV10 force constants by finite differences in the DFT code, 5 runs (135 to 146 atoms): 766 to 2,898 s each on 16 vCPUs (AMD EPYC, Intel Xeon).", "r²SCAN+rVV10 force constants by finite differences in the DFT code, 2 runs (11 atoms): 236 to 246 s each on 8 vCPUs (AMD EPYC).", "search for bound states with the learned potential PET-MAD and D3(BJ) (146 atoms): 554 s on 16 vCPUs (AMD EPYC).", "HSE06-D3(BJ) single point, with a search for lower electronic states (135 atoms): 21 s on one H200.", "ωB97M-V single point, with a search for lower electronic states (135 atoms): 58 s on one H100.", "search for low forms with the learned potential PET-MAD and D3(BJ) (135 atoms): 1,232 s on 16 vCPUs (Intel Xeon).", "r²SCAN+rVV10 relaxation of a molecule in the DFT code, with the learned potential OrbMol-v2 choosing the steps, 2 runs (11 atoms): 19 to 21 s each on 16 vCPUs (AMD EPYC).", "a run of the DFT code that needed more memory, 2 runs (11 atoms): 24 to 42 s each on 8 vCPUs (AMD EPYC).", "ωB97M-V single point of a molecule in the DFT code, with a search for lower electronic states (11 atoms): 19 s on one H100.", "ωB97M-V single point of a molecule in the DFT code, with a search for lower electronic states (11 atoms): 17 s on one H200."]}